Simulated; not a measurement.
{"material": "PdSn₄ on CdSe(0001)", "family": "metallic compounds on III–V and II–VI semiconductors", "design": {"semiconductor": "CdSe", "face": "(0001)", "contact": "PdSn4"}, "method": "Our DFT code. The contact is strained by up to 7% to fit the semiconductor's face, in up to eight orientations. For each, the learned potential PET-MAD searches where the two crystals end and how their outer atoms lie. Cells are ranked by its interface energy plus its energy for straining 1 nm of the contact. The lowest four, of those within 0.4 J/m² of the lowest, are relaxed in r²SCAN with PAW at 480 eV. Each alternates semiconductor and contact, with no vacuum and two interfaces, which are searched separately. Unless the face is polar, its barrier is the mean of the two. The electrostatic potential in the semiconductor's middle places the bulk's HSE06 band edges against r²SCAN's Fermi level, and the result is the mean over the cells. A cell's k-mesh is shifted to leave out the zone's centre and its other high-symmetry points, so that r²SCAN's narrow gap holds the Fermi level back less. VASP supplied the edges' small steps from the k-mesh to the true extrema, and the valence edge's rise by spin–orbit coupling.", "check_against_measurements": {"summary": "This method failed its comparison with measurements on such contacts. Against 47 published barriers of cleanly laid contacts on III–V crystals, nearly all pure metals and two on an antimony-covered face, it was 0.30 eV off (root mean square), and 0.19 eV too low on average. The difference between two contacts on one crystal was 0.22 eV off, which is worse than the 0.17 eV of predicting none, though the difference between two semiconductors under one metal did beat that. These compounds, the ordered alloys and interface energies are unchecked. So these values are this method's, and aren't known to be a real contact's.", "properties": {}}, "no_result": "1 of its 1 searches gave no sound cell, as atoms overlapped or sank too deep into the semiconductor, no metal was left, or their runs were lost.", "run_times": ["structure search with the learned potential PET-MAD (199 atoms): 943 s on 16 vCPUs (AMD EPYC)."]}